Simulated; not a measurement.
{"material": "amorphous SiO₂/largely crystalline HfO₂ with an oxide layer of 75% Dy and 25% B", "family": "dipole layers between amorphous silica and largely crystalline hafnia", "design": {"dopant": "Dy", "codopant": "B", "share": 25}, "added_cations_1e14_per_cm2": {"B": 1.81, "Dy": 5.44}, "method": "Learned potentials made this structure. NEP89 quenched the two films, and PET-MAD relaxed them, and then, with every mass set to 25 u, melted the middle of the stack at 5000 K, held it at 3200 K for 4.5 ps, cooled it to 1400 K in 9 ps and then to 100 K, and relaxed it. r²SCAN in our DFT code at 500 eV (PAW, Γ point, dipole correction) then relaxed it for up to 12 steps, towards 0.12 eV/Å. Atoms tagged 0 stayed where the potentials put them, and those tagged 2 moved as one body. The undoped stacks' and crystalline oxides' values were calculated beforehand in our DFT code, with the same PAW files. A threshold shift is the vacuum step of a blank, which is the same stack with a layer of HfO₂, less this stack's. The learned potential is poor for open 4f shells, so it melted Y in place of Dy, and only the DFT relaxation tells the two apart. There Dy is trivalent, with its 4f electrons held in the core, so their levels are left out of the gap.", "check_against_measurements": "This method missed its check: for six elements, differences between mean shifts were 0.32 V off, where 0.25 was allowed and predicting no change gives 0.44. That supports a large change's direction, and not its size. The other quantities are unchecked. No measured shift was compared for B. Measured with Dy alone, in other stacks: about −0.25 V from a 1 nm cap, of which an unknown share reached the interface (Van Elshocht et al., Journal of Vacuum Science and Technology B 27, 209, 2009).", "limits": "There is no silicon channel, gate metal or fixed charge, and the layer was put at the interface by hand. The potentials have no explicit long-range electrostatics. PET-MAD's energies favour large dipoles more than r²SCAN's do, so it probably exaggerates differences between layers. The slab's free faces can set its gap. The melt's height is fixed by an assumed volume for each oxide, which the added thickness mostly repeats.", "note": "This is one small glass. Its step scatters from glass to glass by 0.6 to 1.2 V, depending on the layer, so only the mean of many is a prediction. A state's shares are as our DFT code divides it among the atoms, and another division would give other shares.", "caution": "Some of these results are doubtful; see the notes after them.", "zero_of_the_shifts": "The blank only adds HfO₂ to HfO₂, which should shift nothing, yet its vacuum step lies 0.26 ± 0.05 V from that of the stack with no layer, for an unknown cause. So the zero of these shifts is unsure by about that much, and those from the blank were mostly more negative than the measured ones. This layer's mean shift is negative from the blank and positive from the stack with no layer, so the calculation doesn't show which way it moves a threshold.", "threshold_shift_of_all_cells_V": {"mean": -0.259, "standard_error": 0.069, "cells": 128, "mean_from_the_stack_with_no_layer": 0.006}, "r2SCAN": {"vacuum_step_hafnia_less_silica_eV": -0.979, "slab_gap_eV": 4.477, "highest_filled_state_shares": {"O": 0.94, "Si": 0.0, "Hf": 0.06, "Dy": 0.0, "B": 0.0}, "lowest_empty_state_shares": {"O": 0.4, "Si": 0.0, "Hf": 0.6, "Dy": 0.0, "B": 0.0}, "threshold_shift_V": -0.521, "largest_force_left_eV_per_angstrom": 0.09, "dopants": {"B": {"effective_coordination_number": 2.93, "oxygen_bond_angstrom": 1.373, "share_of_its_oxygens_on_Si": 0.33, "share_of_its_oxygens_on_Hf": 0.33}, "Dy": {"effective_coordination_number": 5.5, "oxygen_bond_angstrom": 2.279, "share_of_its_oxygens_on_Si": 0.38, "share_of_its_oxygens_on_Hf": 0.69}}, "Si_O_Si_bridges": 41, "oxygens_on_one_Si": 14, "O_O_bonds": 0}, "structure_from_the_learned_potentials": {"cell_angstrom": [10.5, 10.5, 29.0], "elements": "O Si O O O O Si O O O Si O O O Si O O Si O Si O Si O O O Si O Si Si O Si Si O O O O Si O O O O O Si O O O O O Si Si Si Si O O O O O O O O Si O O Si Si Si O O Si O Si O O Hf O Hf Hf Hf Hf O Hf O Hf Hf O O Hf O Hf O Hf O Hf O O Hf O O O Hf O Hf O O O O O O O O O O Hf O O O O O O O O O O O Hf Hf Hf O Hf O O Hf O O O O Hf O Hf O Hf O O O O O Dy O Dy Dy Dy O O O O B O B O Dy O O O Dy", "tags": "01010000100110100100010101110100001000111101111011010101101111101001001111221122122112121211222211111221222112212122211112221221111212111222212111111111111111111111", "positions_angstrom": [[2.121, 7.28, 5.185], [6.158, 8.97, 9.87], [10.264, 1.556, 7.92], [9.026, 2.518, 15.623], [2.691, 8.242, 7.674], [8.355, 8.876, 6.74], [4.831, 10.38, 6.069], [0.05, 10.174, 5.959], [5.315, 1.421, 11.722], [6.27, 8.581, 8.307], [0.687, 0.964, 6.696], [0.197, 6.234, 11.7], [1.236, 2.502, 10.002], [10.127, 7.461, 5.556], [1.592, 6.942, 11.385], [0.096, 8.623, 7.972], [5.405, 4.219, 6.335], [5.712, 4.973, 10.015], [1.073, 3.748, 7.525], [0.381, 2.865, 8.679], [3.674, 9.359, 5.49], [8.48, 3.758, 10.492], [3.021, 3.514, 5.662], [7.006, 7.888, 10.73], [0.8, 4.905, 5.201], [7.751, 3.403, 16.107], [7.859, 5.055, 16.452], [7.772, 10.32, 13.912], [0.868, 6.426, 5.769], [7.31, 4.792, 10.042], [1.425, 3.586, 5.95], [3.498, 0.993, 8.291], [4.831, 1.484, 5.595], [4.603, 10.494, 7.661], [6.848, 10.428, 10.239], [6.742, 6.724, 6.578], [9.913, 8.779, 6.51], [4.023, 2.496, 7.893], [3.659, 1.098, 9.889], [4.565, 5.245, 13.759], [9.094, 4.231, 11.936], [10.148, 5.569, 14.154], [6.857, 8.356, 6.822], [5.272, 5.93, 11.244], [9.326, 8.772, 11.575], [9.6, 3.682, 9.325], [4.635, 8.968, 10.371], [1.055, 6.288, 7.387], [4.249, 6.155, 12.454], [9.537, 5.634, 12.632], [1.317, 7.613, 8.277], [7.981, 8.056, 12.003], [0.813, 2.128, 5.546], [1.892, 8.313, 12.174], [2.126, 0.716, 7.439], [4.895, 3.58, 10.286], [1.678, 0.252, 11.341], [6.137, 9.443, 5.826], [7.701, 2.345, 10.635], [1.588, 7.244, 9.803], [4.204, 2.292, 10.905], [0.365, 1.961, 12.666], [6.902, 10.467, 15.276], [5.452, 5.758, 6.948], [6.905, 1.13, 11.31], [3.242, 7.932, 6.157], [4.287, 6.706, 6.341], [2.942, 2.52, 11.895], [4.372, 2.923, 6.35], [5.309, 5.519, 8.555], [1.465, 1.853, 11.497], [8.215, 6.569, 12.654], [4.233, 4.641, 20.139], [0.632, 0.373, 18.519], [2.607, 3.376, 21.794], [4.357, 4.79, 22.28], [6.024, 5.477, 15.256], [0.861, 5.618, 18.226], [4.357, 10.037, 22.293], [6.112, 5.902, 22.0], [5.978, 8.794, 19.538], [9.606, 3.372, 21.798], [0.857, 4.787, 22.28], [4.261, 6.039, 18.528], [4.213, 2.143, 19.123], [2.607, 0.65, 21.997], [9.253, 8.526, 19.698], [4.356, 8.663, 23.765], [0.377, 1.765, 14.795], [7.853, 3.414, 23.752], [5.738, 8.968, 16.223], [6.544, 7.379, 15.501], [9.608, 2.121, 23.382], [2.606, 8.624, 21.81], [4.354, 3.418, 23.751], [0.858, 10.036, 22.293], [4.448, 7.366, 20.056], [9.861, 6.757, 18.901], [6.582, 9.88, 17.826], [2.772, 3.264, 19.642], [1.675, 3.123, 15.123], [7.859, 4.788, 22.283], [0.857, 6.222, 23.811], [7.756, 9.778, 20.231], [4.358, 0.979, 23.81], [6.104, 3.378, 21.796], [6.105, 8.625, 21.81], [4.866, 7.98, 17.758], [8.063, 4.31, 20.055], [0.858, 0.978, 23.812], [0.86, 3.416, 23.75], [4.524, 5.427, 16.465], [2.608, 7.369, 23.389], [7.513, 7.397, 19.263], [7.863, 6.222, 23.813], [9.607, 0.645, 22.002], [6.109, 0.65, 21.999], [2.604, 4.501, 17.951], [9.634, 9.492, 18.037], [9.276, 1.453, 18.91], [0.814, 9.515, 20.144], [9.608, 5.9, 21.995], [9.605, 8.621, 21.808], [4.357, 6.223, 23.809], [8.081, 5.599, 18.46], [7.856, 10.035, 22.295], [6.108, 2.126, 23.38], [0.912, 4.593, 20.114], [2.815, 8.688, 19.671], [2.287, 7.017, 18.631], [4.364, 7.718, 13.071], [2.608, 2.126, 23.379], [4.357, 9.925, 20.146], [2.606, 5.902, 21.995], [6.115, 5.182, 18.505], [2.758, 5.903, 11.876], [9.842, 3.144, 19.714], [7.858, 0.976, 23.815], [9.609, 7.368, 23.389], [0.858, 8.663, 23.765], [6.109, 7.371, 23.391], [7.567, 0.926, 12.749], [7.853, 8.662, 23.766], [1.604, 0.096, 14.33], [9.779, 4.284, 18.077], [4.093, 9.194, 14.926], [2.67, 4.938, 15.403], [1.159, 2.02, 19.573], [8.326, 0.632, 17.041], [6.032, 3.163, 19.419], [3.564, 9.767, 11.912], [7.281, 8.933, 13.204], [0.175, 7.888, 14.754], [2.279, 9.76, 17.977], [0.763, 6.045, 16.186], [0.141, 6.569, 15.014], [7.198, 2.63, 17.453], [3.778, 7.975, 14.333], [2.864, 7.209, 14.923], [1.716, 9.151, 15.862], [9.314, 10.485, 14.365], [0.388, 0.728, 16.583], [6.621, 3.582, 14.958], [0.252, 9.725, 12.767]]}, "structure_after_r2SCAN": {"cell_angstrom": [10.5, 10.5, 29.0], "elements": "O Si O O O O Si O O O Si O O O Si O O Si O Si O Si O O O Si O Si Si O Si Si O O O O Si O O O O O Si O O O O O Si Si Si Si O O O O O O O O Si O O Si Si Si O O Si O Si O O Hf O Hf Hf Hf Hf O Hf O Hf Hf O O Hf O Hf O Hf O Hf O O Hf O O O Hf O Hf O O O O O O O O O O Hf O O O O O O O O O O O Hf Hf Hf O Hf O O Hf O O O O Hf O Hf O Hf O O O O O Dy O Dy Dy Dy O O O O B O B O Dy O O O Dy", "tags": "01010000100110100100010101110100001000111101111011010101101111101001001111221122122112121211222211111221222112212122211112221221111212111222212111111111111111111111", "positions_angstrom": [[2.121, 7.28, 5.185], [6.139, 8.863, 9.891], [10.264, 1.556, 7.92], [9.295, 2.258, 15.357], [2.691, 8.242, 7.674], [8.355, 8.876, 6.74], [4.831, 10.38, 6.069], [0.05, 10.174, 5.959], [5.452, 1.365, 11.733], [6.27, 8.581, 8.307], [0.687, 0.964, 6.696], [0.191, 6.004, 11.63], [1.32, 2.506, 9.944], [10.127, 7.461, 5.556], [1.542, 6.818, 11.361], [0.096, 8.623, 7.972], [5.405, 4.219, 6.335], [5.72, 4.886, 9.966], [1.073, 3.748, 7.525], [0.381, 2.865, 8.679], [3.674, 9.359, 5.49], [8.468, 3.636, 10.44], [3.021, 3.514, 5.662], [7.007, 7.709, 10.637], [0.8, 4.905, 5.201], [7.992, 3.121, 15.813], [8.099, 4.771, 16.196], [7.845, 10.105, 13.774], [0.868, 6.426, 5.769], [7.309, 4.67, 9.995], [1.425, 3.586, 5.95], [3.498, 0.993, 8.291], [4.831, 1.484, 5.595], [4.603, 10.494, 7.661], [6.912, 10.28, 10.214], [6.742, 6.724, 6.578], [9.913, 8.779, 6.51], [4.023, 2.496, 7.893], [3.756, 1.044, 9.871], [4.669, 5.043, 13.586], [9.058, 4.02, 11.903], [10.163, 5.224, 14.07], [6.857, 8.356, 6.822], [5.278, 5.868, 11.153], [9.377, 8.428, 11.459], [9.62, 3.671, 9.314], [4.658, 8.931, 10.488], [1.055, 6.288, 7.387], [4.252, 6.009, 12.351], [9.542, 5.41, 12.583], [1.317, 7.613, 8.277], [7.993, 7.81, 11.905], [0.813, 2.128, 5.546], [1.794, 8.19, 12.176], [2.126, 0.716, 7.439], [4.911, 3.502, 10.279], [1.724, 0.135, 11.08], [6.137, 9.443, 5.826], [7.755, 2.191, 10.489], [1.561, 7.197, 9.796], [4.307, 2.179, 10.914], [0.41, 1.754, 12.493], [6.938, 10.313, 15.091], [5.452, 5.758, 6.948], [6.995, 1.0, 11.243], [3.242, 7.932, 6.157], [4.287, 6.706, 6.341], [3.015, 2.33, 11.89], [4.372, 2.923, 6.35], [5.309, 5.519, 8.555], [1.56, 1.728, 11.356], [8.194, 6.338, 12.629], [4.55, 4.195, 19.855], [0.918, -0.024, 18.257], [2.944, 2.931, 21.505], [4.694, 4.345, 21.991], [6.314, 5.26, 14.937], [1.165, 5.199, 18.01], [4.693, 9.592, 22.004], [6.448, 5.457, 21.71], [6.317, 8.398, 19.292], [9.942, 2.927, 21.509], [1.193, 4.343, 21.991], [4.578, 5.645, 18.297], [4.519, 1.732, 18.773], [2.943, 0.205, 21.708], [9.589, 8.13, 19.402], [4.692, 8.218, 23.476], [0.623, 1.548, 14.604], [8.19, 2.97, 23.463], [5.856, 8.747, 16.053], [6.67, 7.185, 15.303], [9.944, 1.676, 23.092], [2.943, 8.179, 21.521], [4.69, 2.973, 23.461], [1.195, 9.591, 22.004], [4.81, 6.943, 19.815], [10.18, 6.351, 18.66], [6.906, 9.508, 17.585], [3.092, 2.834, 19.341], [1.983, 2.815, 14.881], [8.196, 4.343, 21.994], [1.193, 5.777, 23.521], [8.1, 9.365, 19.953], [4.694, 0.534, 23.521], [6.441, 2.933, 21.507], [6.441, 8.18, 21.521], [5.004, 7.725, 17.577], [8.38, 3.902, 19.794], [1.194, 0.533, 23.522], [1.196, 2.972, 23.461], [4.907, 5.12, 16.234], [2.944, 6.924, 23.1], [7.838, 7.024, 18.939], [8.199, 5.777, 23.524], [9.943, 0.2, 21.713], [6.446, 0.205, 21.71], [2.934, 4.103, 17.658], [9.948, 9.107, 17.731], [9.553, 1.061, 18.612], [1.138, 9.115, 19.85], [9.945, 5.455, 21.706], [9.942, 8.177, 21.519], [4.694, 5.778, 23.52], [8.384, 5.211, 18.206], [8.192, 9.59, 22.006], [6.444, 1.681, 23.091], [1.232, 4.153, 19.834], [3.167, 8.296, 19.334], [2.595, 6.573, 18.445], [4.374, 7.547, 12.97], [2.944, 1.682, 23.09], [4.689, 9.526, 19.867], [2.942, 5.457, 21.705], [6.43, 4.802, 18.302], [2.744, 5.792, 11.812], [10.136, 2.735, 19.433], [8.194, 0.532, 23.526], [9.945, 6.923, 23.1], [1.194, 8.218, 23.476], [6.446, 6.926, 23.102], [7.803, 0.73, 12.602], [8.189, 8.217, 23.477], [1.739, -0.177, 13.944], [10.063, 3.884, 17.813], [4.143, 9.0, 14.794], [2.988, 4.63, 15.262], [1.457, 1.62, 19.28], [8.606, 0.274, 16.742], [6.336, 2.769, 19.14], [3.483, 9.649, 12.056], [7.298, 8.754, 13.05], [0.218, 7.464, 14.828], [2.517, 9.348, 17.654], [1.018, 5.529, 15.987], [0.258, 6.14, 14.96], [7.456, 2.309, 17.138], [3.864, 7.754, 14.26], [3.011, 6.939, 14.874], [1.729, 8.878, 15.573], [9.39, 10.146, 14.274], [0.67, 0.406, 16.311], [6.912, 3.356, 14.624], [0.18, 9.75, 12.413]]}, "notes_on_the_results": {"known_limit": "Where our DFT code holds a lanthanide's 4f shell in the core, it uses pslibrary's PAW files with an added f projector. That projector was set by agreement with VASP, so a repeat in VASP isn't wholly independent. "}, "run_times": ["melt and quench of 2 cells with the learned potential PET-MAD, 64 runs (164 atoms): 3,274 to 5,510 s each on 4 vCPUs (AMD EPYC).", "r²SCAN relaxation in our DFT code, 128 runs (164 atoms): 138 to 979 s each on 16 vCPUs (AMD EPYC, Intel Xeon).", "HSE06 single point in our DFT code, 4 runs (164 atoms): 504 to 807 s each on 16 vCPUs (AMD EPYC)."]}